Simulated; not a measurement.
{"formula": "Y2RhCu", "space_group": "Fm-3m", "property": "optical response and colour of a metal", "method": {"name": "r²SCAN", "program": "dft", "known_error": "In our tests on 21 metals, its reflectance near 633 nm missed the measured one by 4 percentage points in the median, but by 19 to 28 in copper, TiN and AuAl₂, and in an earlier test by 38 in VN."}, "notes": ["The spectrum is that of independent particles, without local fields or spin–orbit coupling. The free electrons' damping isn't calculated, but taken as 0.1 eV. The transitions between bands are smeared by 0.1 eV, and their lifetimes, which would smooth peaks and dips, are left out.", "A reflectance is a flat surface's at normal incidence, and the colour is that of its mirror reflection in daylight. They and ε are means over polarisations. The film is free-standing and has that mean ε, and the sunlight is AM1.5G. The sphere is far smaller than the wavelength, and a value for a range is a mean over photon energy. The dip is the lowest clear local minimum from 390 to 750 nm, and its place is only rough.", "r²SCAN puts the filled d bands of Cu too high, so any transitions from them begin too low, in a true metal by some tenths of an eV.", "The lowest plasmon is taken as the first energy at which ε₁ rises through zero with an ε₂ under 2, or under 5 if that zero is sharp. The strongest peak of energy loss can lie far higher. Over 8 eV ε₁ often grazes zero, so the plasmon can be many eV wide, and another zero could have counted. Its energy hasn't been tested against measurement."], "caution": "The crystal's structure or ground state is in some doubt; see the notes after the results.", "structure": {"cell": {"a": 6.878}, "sites": [["Y", "8c", 0.25, 0.25, 0.25], ["Rh", "4a", 0, 0, 0], ["Cu", "4b", 0.5, 0.5, 0.5]], "relaxed_in": "r²SCAN", "starting_structure": "a calculated one from the Open Quantum Materials Database"}, "values": {"unscreened_plasma_energy_of_free_electrons_eV": 5.52, "lowest_plasmon_eV": 11.71, "interband_onset_eV": null, "reflectance_percent": {"450 nm": 41, "550 nm": 39, "633 nm": 46, "650 nm": 47}, "permittivity_at_633_nm": {"ε1": -2.1, "ε2": 8.6}, "dip_in_reflectance": {"wavelength_nm": 560, "reflectance_percent": 39}, "interband_ε2": {"0.5 eV": 70, "0.75 eV": 23, "1 eV": 13, "1.25 eV": 15, "1.5 eV": 9.6, "2 eV": 8.1, "3 eV": 7.5, "5 eV": 11}, "plasmonic_quality_−ε1/ε2_at_633_nm": 0.24, "colour_CIELAB": {"L*": 70, "a*": 2, "b*": 0, "C*": 2}, "sunlight_absorbed_by_an_opaque_piece_percent": 40, "daylight_through_a_10_nm_film_percent": 43, "absorption_of_a_small_sphere_in_water_um2_per_um3": {"400 to 700 nm": 25, "700 to 1350 nm": 8.3}, "mean_interband_ε2_from_800_to_2500_nm": 20}, "ground_state": {"method": "r²SCAN", "program": "dft", "energy_above_hull_meV_per_atom": 31, "magnetic_order": "none"}, "notes_on_the_results": {"notes": ["The mean ε₁ first rises through zero at 2.12 eV, but with an ε₂ of 8.6 that is too damped to count as a plasmon. The lowest zero that is sharp, or has little loss, is the plasmon at 11.71 eV.", "Up to 8 eV, the mean ε₂ of the transitions between bands has local peaks of 11 at 2.5 eV and 13 at 4.8 eV. It is already over 1 at 0.3 eV, the lowest energy that is looked at, so no onset is given. A clear window, in which it stays under 1 just above the plasmon, is looked for only where the plasmon lies under 5 eV.", "Between 0.5 and 5 eV, a small sphere of it in water absorbs with its most prominent peak at 4.12 eV, where its cross-section for each volume is 37 μm² per μm³ and ε is 2.2 + 7.6i. By 5 eV that cross-section has risen further, to 47. The sphere's plasmon needs ε₁ near −3.5 and a small ε₂.", "The remaining notes are on the crystal's structure and ground state.", "The crystal lies 31 meV per atom above another structure of this formula, one from OQMD in space group P2_1/m."]}, "run_times": {"this_property": ["r²SCAN single point with independent-particle optics (4 atoms, 9×9×9 k-mesh, 69 bands, k·p interpolation between the k-points): 28 s on 4 vCPUs (Intel Xeon)."]}}